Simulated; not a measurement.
{"formula": "Y4PtTeSe2", "space_group": "P2/m", "property": "electric field gradients and quadrupole couplings", "method": {"name": "r²SCAN+rVV10", "program": "dft", "known_error": "In our tests on 74 crystals, 83 quadrupole couplings of various elements lay typically 10% from the measured ones, and within 25% four times in five, though small ones can be far off."}, "notes": ["The gradients are for atoms at rest. Vzz is the tensor's principal value of largest size. A site's number counts its element's sites in the structure's order.", "Spin–orbit coupling is left out, which can move the gradients at and beside Pt and Te. In our tests it moved some heavy elements' by next to nothing, and Bi's in Bi₂Se₃ by over half."], "caution": "Some of these results are doubtful; see the notes after them.", "values": {"sites": {"Y1": {"Vzz_1e21_V_per_m2": -3.26, "asymmetry": 0.34}, "Y2": {"Vzz_1e21_V_per_m2": 1.22, "asymmetry": 0.58}, "Pt": {"Vzz_1e21_V_per_m2": null}, "Te": {"Vzz_1e21_V_per_m2": 4.2, "asymmetry": 0.24}, "Se1": {"Vzz_1e21_V_per_m2": -2.78, "asymmetry": 0.57, "Vzz_axis": "along a"}, "Se2": {"Vzz_1e21_V_per_m2": 3.12, "asymmetry": 0.08, "Vzz_axis": "at 28° to its shortest bond (to Y)"}}}, "structure": {"cell": {"a": 7.259, "b": 4.069, "c": 7.291, "beta": 108.88}, "sites": [["Y", "2m", 0.2571, 0, 0.7707], ["Y", "2n", 0.2348, 0.5, 0.2233], ["Pt", "1a", 0, 0, 0], ["Te", "1f", 0, 0.5, 0.5], ["Se", "1e", 0.5, 0.5, 0], ["Se", "1g", 0.5, 0, 0.5]], "relaxed_in": "r²SCAN+rVV10", "starting_structure": "a calculated one from the Alexandria database"}, "ground_state": {"method": "r²SCAN+rVV10", "program": "dft", "energy_above_hull_meV_per_atom": 68, "magnetic_order": "none"}, "notes_on_the_results": {"notes": ["In 10²¹ V/m², Vzz comes out as −26.9 (asymmetry 0.48) at Pt. That isn't given as a value, since it's what is left of large parts that cancel, on which our codes have disagreed.", "By Löwdin's projections, Se1's p orbital along the axis of Vzz holds 1.56 electrons, and the two across it 1.56 each on average; Se2's p orbital along the axis of Vzz holds 1.57 electrons, and the two across it 1.60 each on average. These counts move charge from anions to cations, so they compare only between sites with like neighbours, and to about 0.03 electron. In our tests an imbalance of under 0.2 electron followed the gradient poorly.", "At Y1, Y2 and Te, a coarser mesh of k-points may change the gradient by up to a quarter, or by 0.04 × 10²¹ V/m² where it is small."]}, "run_times": {"this_property": ["r²SCAN+rVV10 single point with electric field gradients, 2 runs (8 atoms): 22 s (972 k-points) and 38 s (1,936 k-points) on 16 vCPUs (AMD EPYC).", "r²SCAN+rVV10 single point (8 atoms, 420 k-points): 20 s on 16 vCPUs (AMD EPYC).", "Together these used 21 vCPU-minutes."]}}